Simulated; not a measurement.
{"formula": "V6SnSb", "space_group": "Pm-3", "property": "Mössbauer parameters", "of": {"nucleus": "121Sb"}, "method": {"name": "r²SCAN", "program": "dft", "known_error": "In our tests its isomer shifts missed 16 measured ones by 0.5 mm/s on average, and its quadrupole couplings missed 83 measured ones of various elements, three of them Sb's, by 10% in the median."}, "notes": ["The parameters are for atoms at rest. Velocities are for the γ ray of 37.13 keV.", "The isomer shift is against InSb, from the density at the nucleus by a straight line that is fitted to the measured shifts of 16 sites. In our tests that line put InSb itself at +0.47 mm/s, and not at zero. How well it ranks similar crystals hasn't been tested.", "The values leave out spin–orbit coupling."], "values": {"sites": {"Sb": {"isomer_shift_mm_per_s": 3.47, "quadrupole_coupling_mm_per_s": 0}}}, "structure": {"cell": {"a": 4.92}, "sites": [["V", "6f", 0.2534, 0, 0.5], ["Sn", "1a", 0, 0, 0], ["Sb", "1b", 0.5, 0.5, 0.5]], "relaxed_in": "r²SCAN", "starting_structure": "a calculated one from the Open Quantum Materials Database"}, "ground_state": {"method": "r²SCAN", "program": "dft", "energy_above_hull_meV_per_atom": 16, "magnetic_order": "none"}, "notes_on_the_results": {"notes": ["By Löwdin's projections, Sb's valence shell holds 1.45 s and 3.80 p electrons. These counts move charge from anions to cations, so they compare only between sites with like neighbours, and to about 0.03 electron. In a few test crystals an s electron was worth about −19 mm/s of shift, and a p electron +1."]}, "run_times": {"this_property": ["r²SCAN single point with electric field gradients (8 atoms, 3,456 k-points): 9 s on 16 vCPUs (AMD EPYC).", "r²SCAN single point with electric field gradients (8 atoms, 1,458 k-points): 15 s on 4 vCPUs (AMD EPYC).", "r²SCAN single point (8 atoms, 864 k-points): 14 s on 4 vCPUs (AMD EPYC).", "Together these used 4.3 vCPU-minutes."]}}